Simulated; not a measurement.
{"formula": "Zr2CoNi", "space_group": "P-1", "property": "altermagnetism and spin splitting", "method": {"name": "r²SCAN", "program": "dft", "known_error": "Its classing of a given order agreed with a second analysis for all 137 antiferromagnets in our tests, so it is as sure as the calculated order and structure."}, "notes": ["The remaining notes are on the crystal's structure and ground state.", "r²SCAN puts the magnetic metals Cr, Fe and Co too low in energy beside many of their compounds, so one that has been made can seem unstable, most of all where that element is among its competing phases."], "caution": "The crystal's structure or ground state is in some doubt; see the notes after the results.", "structure": {"cell": {"a": 4.992, "b": 5.148, "c": 5.294, "alpha": 79.19, "beta": 75.91, "gamma": 84.65}, "sites": [["Zr", "2i", 0.1704, 0.2261, 0.0312], ["Zr", "2i", 0.2641, 0.6696, 0.3898], ["Co", "2i", 0.3666, 0.7139, 0.8666], ["Ni", "2i", 0.2556, 0.1196, 0.544]], "relaxed_in": "r²SCAN", "starting_structure": "a calculated one from the Alexandria database"}, "values": {"is_altermagnet": false, "largest_spin_moment_within_a_sphere_μB": 0.64}, "ground_state": {"method": "r²SCAN", "program": "dft", "energy_above_hull_meV_per_atom": 103, "magnetic_order": "antiferromagnetic", "kind_of_order_is_decided_in_this_method": false}, "notes_on_the_results": {"notes": ["In the calculated order, spins are parallel out to 2.80 Å, and opposed in all of the Co–Co pairs at 3.96 Å and in all at 4.25 Å. The real crystal's pattern can be another.", "It isn't an altermagnet, since a translation takes one spin's atoms to the other's, which makes the two spins' bands the same at every k-point. None of the orders that were searched is one.", "The remaining notes are on the crystal's structure and ground state.", "Another structure of this formula, one from the Materials Project in space group Amm2, lies 56 meV per atom below the crystal.", "The magnetic order is undecided, since the lowest states are too close to rank with confidence. DFT often gives a metal weak moments that the real one lacks, so this one's may not be real."]}}